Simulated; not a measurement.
{"formula": "LiAlB14", "space_group": "Imma", "property": "Seebeck coefficient against doping and temperature", "of": {"carriers": "holes"}, "method": {"name": "Boltzmann equation at a constant relaxation time, on r²SCAN's bands with spin–orbit coupling", "program": "The DFT code and BoltzTraP2 26.3.1", "known_error": "In our only tests with gaps over 1 eV in r²SCAN, on three oxides and TiCoSb, whose gaps reach 2.2 eV, it fell short of all 14 measured coefficients, typically by a third."}, "notes": ["BoltzTraP2 interpolated the bands from 235 k-points that symmetry leaves distinct, and misses further points near the edges by about 1 meV.", "Each mass is that of one parabolic band with as many holes and the same conductivity or Seebeck coefficient.", "The values without an axis are for grains of all orientations side by side.", "While one sign of carrier conducts, the coefficient depends on how the relaxation time changes with energy, and not on its length. The second set of values has scattering in proportion to the density of states, which in doped crystals missed measurements by more, nearly always falling short, and sometimes had the wrong sign.", "Doping only moves the Fermi level in the static crystal's bands, which is crude at 10²¹ per cm³. Phonon drag and polarons are left out, and whether the crystal can be so doped or so heated isn't calculated.", "The remaining notes are on the crystal's structure and ground state.", "The gap in r²SCAN is typically 20 to 30% too narrow, by our tests."], "values": {"net_doping_per_cm3": [1e+18, 1e+19, 1e+20, 1e+21], "seebeck_coefficient_microvolt_per_K": {"300 K": [487, 296, 150, 68], "600 K": [638, 441, 259, 114], "900 K": [710, 513, 320, 146]}, "seebeck_coefficient_with_scattering_by_density_of_states_microvolt_per_K": {"300 K": [399, 208, 59, 26], "600 K": [518, 322, 144, 60], "900 K": [598, 402, 215, 86]}, "seebeck_coefficient_by_axis_microvolt_per_K": {"a": {"300 K": [467, 276, 148, 90], "600 K": [657, 461, 287, 145], "900 K": [745, 548, 356, 179]}, "b": {"300 K": [492, 300, 146, 53], "600 K": [624, 427, 242, 95], "900 K": [690, 493, 300, 128]}, "c": {"300 K": [497, 306, 159, 69], "600 K": [644, 448, 263, 109], "900 K": [707, 510, 315, 134]}}, "conductivity_over_relaxation_time_1e18_per_ohm_m_s": {"300 K": [0.035, 0.34, 3.1, 25], "600 K": [0.029, 0.29, 2.8, 24], "900 K": [0.025, 0.25, 2.5, 22]}, "conductivity_over_relaxation_time_by_axis_1e18_per_ohm_m_s": {"a": {"300 K": [0.026, 0.25, 2.0, 21], "600 K": [0.021, 0.21, 2.0, 21], "900 K": [0.021, 0.21, 2.1, 22]}, "b": {"300 K": [0.052, 0.52, 4.9, 33], "600 K": [0.043, 0.43, 4.0, 29], "900 K": [0.034, 0.34, 3.3, 26]}, "c": {"300 K": [0.026, 0.26, 2.5, 22], "600 K": [0.024, 0.24, 2.3, 20], "900 K": [0.021, 0.21, 2.1, 18]}}, "undoped_seebeck_coefficient_microvolt_per_K": {"900 K": -355}, "undoped_seebeck_coefficient_with_scattering_by_density_of_states_microvolt_per_K": {"900 K": -653}, "undoped_seebeck_coefficient_by_axis_microvolt_per_K": {"a": {"900 K": -555}, "b": {"900 K": -255}, "c": {"900 K": -124}}, "undoped_conductivity_over_relaxation_time_1e18_per_ohm_m_s": {"900 K": 0.0011}, "undoped_conductivity_over_relaxation_time_by_axis_1e18_per_ohm_m_s": {"a": {"900 K": 0.0014}, "b": {"900 K": 0.0013}, "c": {"900 K": 0.00066}}, "undoped_carriers_of_each_sign_per_cm3": {"900 K": 1.3e+16}, "fermi_level_below_the_valence_band_top_eV": {"300 K": [-0.08, -0.01, 0.07, 0.22], "600 K": [-0.23, -0.11, 0.02, 0.2], "900 K": [-0.41, -0.24, -0.05, 0.18]}, "conductivity_mass_in_electron_masses": {"300 K": [0.81, 0.82, 0.9, 1.1], "600 K": [0.96, 0.97, 1.0, 1.2], "900 K": [1.1, 1.1, 1.1, 1.3]}, "seebeck_mass_in_electron_masses": {"300 K": [0.95, 0.99, 1.3, 2.3], "600 K": [1.5, 1.5, 1.7, 2.1], "900 K": [1.8, 1.8, 1.8, 2.0]}, "highest_power_factor_over_relaxation_time_1e10_W_per_m_K2_s": {"300 K": 12, "600 K": 32, "900 K": 47}, "doping_at_that_power_factor_per_cm3": {"300 K": 8e+20, "600 K": 7e+20, "900 K": 9e+20}, "seebeck_coefficient_at_that_power_factor_microvolt_per_K": {"300 K": 77, "600 K": 132, "900 K": 157}, "with_a_coefficient_of_at_least_100_microvolt_per_K": {"highest_power_factor_over_relaxation_time_1e10_W_per_m_K2_s": {"300 K": 11}, "doping_at_that_power_factor_per_cm3": {"300 K": 4e+20}, "seebeck_coefficient_at_that_power_factor_microvolt_per_K": {"300 K": 100}}, "gap_of_these_bands_eV": 1.44}, "structure": {"cell": {"a": 5.84, "b": 10.319, "c": 8.12}, "sites": [["Li", "4e", 0, 0.25, 0.6493], ["Al", "4c", 0.25, 0.25, 0.25], ["B", "8h", 0, 0.0856, 0.1696], ["B", "8h", 0, 0.1498, 0.3802], ["B", "8h", 0, 0.1665, 0.9678], ["B", "16j", 0.1589, 0.0622, 0.8357], ["B", "16j", 0.2489, 0.0799, 0.0435]], "relaxed_in": "r²SCAN", "starting_structure": "a calculated one from the Materials Project"}, "ground_state": {"method": "r²SCAN", "program": "dft", "energy_above_hull_meV_per_atom": 0, "magnetic_order": "none"}, "notes_on_the_results": {"notes": ["The bands have a gap of 1.44 eV, against a gap of 1.44 eV without spin–orbit coupling.", "Within 0.3 eV of their top, the valence bands have maxima at the zone-boundary point k = (0, 1, 0) (one valley) and at the zone-boundary point k = (0, 0.5, 0.5) (2 valleys, 0.17 eV lower). Here k is in the reciprocal axes of the conventional cell. Valleys with a barrier of under 15 meV between them count as one.", "The undoped values hang on the gap, and the coefficient above all on the assumption that electrons and holes have the same relaxation time. At 900 K they hold only for a perfect crystal, since a real one's defects can outnumber so few carriers. At 300 and 600 K the gap is too wide for the sums to give them.", "The highest power factor is sought among the dopings of 10¹⁷ to 10²¹ per cm³ that give the coefficient the carriers' own sign, and leave the Fermi level within 0.5 eV of the gap. At 300 K its coefficient is under 100 μV/K in size, so the carriers' own conduction of heat would leave a poor thermoelectric."]}, "run_times": {"this_property": ["r²SCAN+SOC single point with band energies, 3 runs (32 atoms, 45 k-points): from 15 s (bands at 38 k-points) to 35 s (bands at 137 k-points) on 16 vCPUs (AMD EPYC), summing to 80 s.", "BoltzTraP2, band interpolation and Boltzmann transport (32 atoms, 7 bands, 235 irreducible k-points): 4 s on 4 vCPUs (AMD EPYC).", "BoltzTraP2, band interpolation and search for valleys (32 atoms, 7 bands, 235 irreducible k-points): 2 s on 4 vCPUs (AMD EPYC).", "Together these used 22 vCPU-minutes."]}}